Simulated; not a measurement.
{"formula": "YCu4Au", "space_group": "F-43m", "property": "surface energy and work function", "of": {"face": "(1 1 1)", "terminations": ["Au, with Cu at 0.50 Å beneath it as cut", "3 Cu, with Y at 1.53 Å beneath it as cut"]}, "method": {"name": "r²SCAN on a slab", "program": "dft", "known_error": "In our r²SCAN tests, work functions were 0.2 eV too low on average and up to 0.7 (37 faces of 16 crystals), and five elements' mean surface energies within 21% of measurement; compounds' are untested."}, "notes": ["The surface stress is rough: in our test on one face of a metal, it went from 0.8 to 1.9 N/m with the mesh and the thickness.", "The cut breaks 27.7 Cu–Au (2.93 Å), 13.9 Cu–Cu (2.48 Å), 13.9 Y–Cu (2.93 Å) and 4.6 Y–Au (3.06 Å) bonds per nm², for the two new faces together.", "The slab's two sides differ, so its energy and stress are their means, and any pair of numbers is in the order of the terminations.", "The slab is bare and stoichiometric. A learned potential (PET-OMat) chose its cut and starting positions, from which r²SCAN relaxed it, with its middle held. A reconstruction may have been missed, and no other thickness was tried.", "The values leave out spin–orbit coupling."], "values": {"mean_surface_energy_J_per_m2": 1.51, "work_function_eV": [4.51, 4.72], "mean_tensile_surface_stress_averaged_over_directions_N_per_m": 0.7, "outer_atoms_move_out_from_slab_middle_A": [{"Au": -0.25}, {"Cu": -0.03}]}, "structure": {"cell": {"a": 7.068}, "sites": [["Y", "4a", 0, 0, 0], ["Cu", "16e", 0.624, 0.624, 0.624], ["Au", "4c", 0.25, 0.25, 0.25]], "relaxed_in": "r²SCAN", "starting_structure": "a calculated one from the Open Quantum Materials Database", "slab": {"atoms": 24, "thickness_A": 16.3, "surface_cell": {"a": 5.0, "b": 5.0, "gamma": 120.0}}}, "ground_state": {"method": "r²SCAN", "program": "dft", "energy_above_hull_meV_per_atom": 0, "magnetic_order": "none"}, "notes_on_the_results": {"notes": ["Another cut of this face gives 1.5 J/m², as the mean of its two sides."]}, "run_times": {"this_property": ["The learned potential PET-OMat, first guess at the structure, which DFT may not use (6 atoms): 10 s on 4 vCPUs (Intel Xeon).", "The learned potential PET-OMat, screening and relaxations of candidate slabs, 3 runs (at most 112 atoms): from 58 s (1 face) to 3.0 min (7 faces) on 16 vCPUs (AMD EPYC), summing to 5.0 min.", "r²SCAN relaxation in a fixed cell, 7 runs (cell with vacuum): from 14 s (24 atoms, 64 k-points, 4 steps) to 98 s (48 atoms, 32 k-points, 4 steps) on 16 vCPUs, summing to 5.2 min.", "r²SCAN single point, 9 runs: from 13 s (24 atoms, 121 k-points, cell with vacuum) to 1.7 min (48 atoms, 64 k-points, cell with vacuum) on 16 vCPUs, summing to 8.2 min.", "r²SCAN single point, 3 runs (6 atoms): from 49 s (1,936 k-points) to 1.7 min (2,288 k-points) on 4 vCPUs (AMD EPYC), summing to 3.4 min.", "Together these used 5.1 vCPU-hours.", "These runs were for 7 cuts of its faces together."]}}